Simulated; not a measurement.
{"formula": "C36H26S4", "space_group": "P-1", "property": "orbital make-up of the electronic states", "method": {"name": "r²SCAN+rVV10, with Löwdin's projections of the states", "program": "our DFT code", "known_error": "In our tests on 61 crystals, our DFT code and VASP agreed within 0.05 eV on a centre and 1 point on a share nine times in ten, but another choice of orbitals often changes a share by 10 to 60% of itself, and typically moves a centre by 0.1 eV, or by 0.3 for an early metal's d and 0.7 for a metal's p."}, "notes": ["Our DFT code projects the states on free atoms' orbitals, made orthogonal by Löwdin's method, and our own script averages over energy, so counts and shares are approximate.", "A shell's centre is the mean energy of the middle 80% of its filled states, over all its element's atoms, and its marks are the means around their 10% and 90% points. Its count includes its share of the bonds, so a formally empty shell has one too.", "Energies are from the valence-band top, and states are counted down to −12 eV, or −17 for C 2p and S 3p. A shell may have gaps between its marks, so its centre is a mean and needn't be a level. Weight in a distant band can pull a mark far out, and the centre too.", "The shares of the highest filled and the lowest empty state are means over any states that are degenerate with them. Those within 0.3 eV can differ, since a flatter band nearby can outweigh that state.", "The rest of the states lies in shells that aren't named, such as most elements' outer s, or in no orbital, as between the atoms."], "caution": "The crystal's structure or ground state is in some doubt; see the notes after the results.", "values": {"filled_shells": {"C 2p": {"electrons_per_atom": 3.1, "centre_eV": null, "lower_mark_eV": null, "upper_mark_eV": -2.1}, "H 1s": {"electrons_per_atom": 0.7, "centre_eV": -6.59, "lower_mark_eV": -10.2, "upper_mark_eV": -4.2}, "S 3p": {"electrons_per_atom": 3.9, "centre_eV": -4.48, "lower_mark_eV": -9.2, "upper_mark_eV": -2.0}}, "shares_within_0.3_eV_of_the_valence_band_top_percent": {"C 2p": 82, "S 3p": 16, "the rest": 2}, "shares_within_0.3_eV_of_the_conduction_band_bottom_percent": {"C 2p": 93, "S 3p": 4, "the rest": 3}, "shares_of_the_highest_filled_state_percent": {"C 2p": 84, "S 3p": 14, "the rest": 2}, "shares_of_the_lowest_empty_state_percent": {"C 2p": 92, "S 3p": 5, "the rest": 3}}, "structure": {"cell": {"a": 7.269, "b": 8.911, "c": 11.006, "alpha": 101.33, "beta": 95.06, "gamma": 108.63}, "sites": [["C", "2i", -0.0008, 0.2386, 0.0149], ["C", "2i", 0.0699, 0.4733, 0.713], ["C", "2i", 0.0859, 0.619, 0.385], ["C", "2i", 0.0935, 0.1583, 0.2131], ["C", "2i", 0.1301, 0.1836, 0.0952], ["C", "2i", 0.2227, 0.1166, 0.2899], ["C", "2i", 0.2328, 0.5592, 0.4249], ["C", "2i", 0.2403, 0.4586, 0.7681], ["C", "2i", 0.2961, 0.1582, 0.0535], ["C", "2i", 0.33, 0.3398, 0.7535], ["C", "2i", 0.3409, 0.8113, 0.5704], ["C", "2i", 0.3688, 0.6615, 0.5262], ["C", "2i", 0.391, 0.0957, 0.2493], ["C", "2i", 0.4294, 0.7724, 0.1992], ["C", "2i", 0.4238, 0.1146, 0.129], ["C", "2i", 0.4373, 0.0921, 0.7107], ["C", "2i", 0.4579, 0.9392, 0.6712], ["C", "2i", 0.4875, 0.6383, 0.1765], ["H", "2i", 0.0188, 0.8224, 0.0839], ["H", "2i", 0.0385, 0.8296, 0.7536], ["H", "2i", 0.0618, 0.3701, 0.0224], ["H", "2i", 0.0541, 0.5893, 0.7526], ["H", "2i", 0.1459, 0.7864, 0.9572], ["H", "2i", 0.1922, 0.1004, 0.382], ["H", "2i", 0.2316, 0.44, 0.3782], ["H", "2i", 0.2928, 0.7761, 0.1549], ["H", "2i", 0.3295, 0.5663, 0.8402], ["H", "2i", 0.3255, 0.1731, 0.9609], ["H", "2i", 0.4038, 0.5234, 0.1108], ["H", "2i", 0.4471, 0.9036, 0.9045], ["H", "2i", 0.4878, 0.6324, 0.57], ["S", "2i", 0.1314, 0.8125, 0.4796], ["S", "2i", 0.2388, 0.1445, 0.6553]], "relaxed_in": "r²SCAN+rVV10", "starting_structure": "a measured one from the Crystallography Open Database"}, "ground_state": {"method": "r²SCAN+rVV10", "program": "our DFT code", "energy_above_hull_meV_per_atom": 181, "magnetic_order": "none"}, "notes_on_the_results": {"notes": ["Part of C 2p lies far down, among the s bands, which pull its lower mark down to −12.5 eV, and can pull its centre too, which comes out at −6.27 eV, so neither is given as a value.", "The remaining notes are on the crystal's structure and ground state.", "In our tests on crystals of molecules, so narrow a gap in r²SCAN+rVV10 was typically 25 to 40% narrower than HSE06's, which may itself be too narrow."]}, "run_times": {"this_property": ["Our DFT code, r²SCAN+rVV10 single point with density of states (66 atoms, 36 k-points, 336-point k-mesh for the density of states): 3.0 min on 16 vCPUs (AMD EPYC)."]}}